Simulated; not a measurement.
{"material": "amorphous SiO₂/largely crystalline HfO₂ with an oxide layer of 75% Th and 25% B", "family": "dipole layers between amorphous silica and largely crystalline hafnia", "design": {"dopant": "B", "codopant": "Th", "share": 75}, "added_cations_1e14_per_cm2": {"B": 1.81, "Th": 5.44}, "method": "Learned potentials made this structure. NEP89 quenched the two films, and PET-MAD relaxed them, and then, with every mass set to 25 u, melted the middle of the stack at 5000 K, held it at 3200 K for 4.5 ps, cooled it to 1400 K in 9 ps and then to 100 K, and relaxed it. r²SCAN at 500 eV (PAW, Γ point, dipole correction) then relaxed it for up to 12 steps, towards 0.12 eV/Å. Atoms tagged 0 stayed where the potentials put them, and those tagged 2 moved as one body. The undoped stacks' and crystalline oxides' values were calculated beforehand in the DFT code, with the same PAW files. A threshold shift is the vacuum step of a blank, which is the same stack with a layer of HfO₂, less this stack's.", "check_against_measurements": "This method missed its check: for six elements, differences between mean shifts were 0.32 V off, where 0.25 was allowed and predicting no change gives 0.44. That supports a large change's direction, and not its size. The other quantities are unchecked. No measured shift was compared for B. No measured shift was compared for Th.", "limits": "There is no silicon channel, gate metal or fixed charge, and the layer was put at the interface by hand. The potentials have no explicit long-range electrostatics. PET-MAD's energies favour large dipoles more than r²SCAN's do, so it probably exaggerates differences between layers. The slab's free faces can set its gap. The melt's height is fixed by an assumed volume for each oxide, which the added thickness mostly repeats.", "note": "This is one small glass. Its step scatters from glass to glass by 0.6 to 1.2 V, depending on the layer, so only the mean of many is a prediction. A state's shares are as the DFT code divides it among the atoms, and another division would give other shares.", "zero_of_the_shifts": "The blank only adds HfO₂ to HfO₂, which should shift nothing, yet its vacuum step lies 0.26 ± 0.05 V from that of the stack with no layer, for an unknown cause. So the zero of these shifts is unsure by about that much, and those from the blank were mostly more negative than the measured ones.", "threshold_shift_of_all_cells_V": {"mean": -0.376, "standard_error": 0.064, "cells": 128, "mean_from_the_stack_with_no_layer": -0.111}, "r2SCAN": {"vacuum_step_hafnia_less_silica_eV": -2.051, "slab_gap_eV": 4.364, "highest_filled_state_shares": {"Si": 0.01, "O": 0.95, "Hf": 0.01, "Th": 0.03, "B": 0.0}, "lowest_empty_state_shares": {"Si": 0.0, "O": 0.4, "Hf": 0.6, "Th": 0.0, "B": 0.0}, "threshold_shift_V": 0.357, "largest_force_left_eV_per_angstrom": 0.084, "dopants": {"B": {"effective_coordination_number": 2.85, "oxygen_bond_angstrom": 1.369, "share_of_its_oxygens_on_Si": 0.5, "share_of_its_oxygens_on_Hf": 0.17}, "Th": {"effective_coordination_number": 6.22, "oxygen_bond_angstrom": 2.37, "share_of_its_oxygens_on_Si": 0.3, "share_of_its_oxygens_on_Hf": 0.59}}, "Si_O_Si_bridges": 42, "oxygens_on_one_Si": 12, "O_O_bonds": 0}, "structure_from_the_learned_potentials": {"cell_angstrom": [10.5, 10.5, 30.0], "elements": "Si O O O O O Si O O O O O Si Si O Si O O O Si O O O Si O Si Si Si O O Si Si O Si Si Si O O O Si Si O Si O O Si O O O O O Si O Si O O O O Si O Si O Si O O O O O O O O O O O O O O O Hf Hf O O O O O Hf Hf Hf Hf O O O O O O O Hf O Hf Hf O Hf O Hf Hf O O O O O Hf O O O O O O Hf O O O Hf O O Hf Hf O Hf O O Hf O Hf Hf O Hf O O O O O O Hf Hf Th B O Th Th O O O Th Th O O O O Th O O O O O O O B", "tags": "11011111001111111000010010000111011000100000100000101010101000101110011111122212122121211121221121222221222111211212211212111112221221221112221111111111111111111111111", "positions_angstrom": [[9.693, 2.386, 11.796], [1.284, 3.52, 18.734], [5.498, 1.942, 8.051], [5.579, 7.678, 12.184], [8.233, 1.848, 12.284], [3.651, 7.691, 10.345], [2.504, 6.759, 9.69], [2.28, 1.963, 14.629], [8.62, 5.064, 6.952], [3.021, 6.167, 8.258], [2.909, 1.098, 12.377], [6.94, 4.062, 11.81], [4.984, 8.438, 10.884], [6.836, 2.65, 12.67], [3.221, 6.065, 12.978], [9.664, 5.633, 13.529], [2.921, 6.88, 15.502], [2.45, 4.68, 6.049], [6.457, 4.384, 8.28], [3.416, 8.642, 6.513], [3.221, 0.674, 7.691], [8.072, 5.627, 9.69], [1.993, 8.897, 7.309], [6.089, 3.212, 7.229], [3.172, 1.923, 17.155], [8.752, 9.887, 7.574], [2.376, 6.126, 6.743], [6.188, 8.374, 8.064], [5.011, 3.895, 6.226], [3.863, 1.647, 10.14], [2.03, 5.241, 12.262], [4.279, 0.989, 11.545], [9.232, 0.253, 6.274], [8.209, 4.942, 11.188], [10.221, 0.327, 17.365], [0.744, 7.982, 7.835], [3.233, 3.182, 8.044], [9.786, 8.64, 7.746], [1.134, 7.597, 9.371], [7.53, 5.58, 8.068], [8.826, 3.444, 6.853], [0.48, 1.343, 7.892], [0.002, 1.269, 6.332], [3.533, 9.895, 5.482], [2.129, 5.553, 10.684], [3.462, 3.5, 6.445], [7.404, 2.807, 6.382], [4.726, 8.61, 7.446], [8.807, 0.345, 8.893], [3.287, 2.171, 5.538], [0.661, 5.785, 12.909], [3.953, 1.818, 8.593], [0.342, 1.998, 12.87], [2.821, 0.724, 6.085], [2.273, 3.668, 12.5], [9.991, 2.781, 5.925], [5.558, 1.775, 12.132], [9.069, 2.975, 8.395], [3.849, 6.008, 14.451], [6.768, 6.92, 7.646], [9.789, 1.638, 8.952], [0.836, 6.633, 6.905], [1.943, 2.2, 13.093], [7.237, 9.408, 7.4], [4.635, 9.939, 11.351], [10.29, 1.685, 10.457], [9.493, 3.919, 11.263], [3.229, 7.18, 5.832], [1.272, 0.677, 5.571], [8.586, 6.037, 12.361], [6.67, 2.575, 14.303], [6.074, 8.483, 9.677], [9.036, 5.492, 20.828], [4.645, 5.719, 17.249], [6.532, 3.826, 18.855], [10.141, 5.472, 24.468], [2.084, 5.478, 24.508], [7.652, 3.73, 22.7], [2.584, 2.014, 19.14], [0.936, 0.223, 24.088], [9.03, 2.07, 20.805], [10.179, 3.722, 22.511], [2.085, 8.972, 24.508], [3.859, 5.517, 20.698], [4.886, 5.484, 24.45], [10.227, 0.26, 20.453], [3.517, 8.977, 22.973], [7.75, 5.489, 19.135], [10.485, 3.702, 20.378], [9.635, 6.468, 14.935], [4.887, 1.984, 24.451], [1.013, 9.086, 20.572], [10.178, 7.224, 22.512], [4.927, 7.229, 22.491], [1.065, 1.868, 20.614], [6.772, 9.288, 17.111], [8.769, 5.48, 22.996], [9.441, 1.76, 17.25], [8.769, 1.98, 22.995], [0.937, 7.225, 24.09], [7.654, 7.232, 22.7], [6.177, 0.232, 24.083], [4.886, 8.982, 24.447], [2.449, 9.063, 19.152], [0.938, 3.724, 24.09], [2.398, 0.224, 22.69], [4.926, 3.727, 22.495], [3.813, 2.058, 20.862], [9.622, 9.295, 17.304], [6.359, 5.537, 20.655], [6.179, 3.731, 24.083], [0.808, 5.42, 16.844], [6.3, 9.156, 20.104], [7.326, 5.482, 24.512], [8.647, 0.234, 19.087], [2.401, 3.727, 22.693], [10.142, 8.98, 24.467], [7.919, 8.792, 18.737], [2.62, 9.163, 17.006], [2.088, 1.974, 24.508], [3.787, 8.928, 20.891], [6.179, 7.232, 24.08], [9.091, 7.079, 18.755], [6.31, 1.762, 20.184], [5.204, 7.252, 20.358], [2.819, 0.54, 15.915], [9.071, 0.082, 14.743], [3.518, 1.977, 22.976], [7.329, 1.983, 24.518], [7.65, 0.234, 22.701], [5.187, 3.774, 20.406], [7.326, 8.983, 24.514], [3.517, 5.479, 22.975], [5.092, 0.208, 20.465], [2.398, 7.227, 22.688], [8.768, 8.983, 22.994], [9.006, 8.868, 20.777], [1.044, 5.504, 20.39], [3.952, 3.591, 18.82], [4.925, 0.23, 22.494], [10.146, 1.974, 24.464], [10.177, 0.22, 22.509], [10.408, 7.228, 20.348], [7.851, 2.123, 18.832], [5.492, 3.772, 16.6], [5.805, 7.911, 13.516], [4.621, 10.269, 15.546], [0.704, 7.613, 16.138], [4.848, 8.029, 16.698], [5.213, 7.003, 14.451], [9.445, 4.119, 14.103], [6.48, 8.926, 14.051], [6.919, 0.306, 15.261], [2.536, 5.472, 18.54], [7.664, 4.869, 16.853], [3.869, 7.601, 18.807], [9.111, 3.834, 18.824], [3.684, 0.202, 19.04], [9.622, 4.074, 16.291], [0.466, 9.08, 14.417], [4.283, 4.536, 14.884], [0.619, 0.332, 15.947], [6.53, 7.136, 18.677], [1.216, 7.472, 18.612], [6.731, 1.795, 17.134], [0.901, 0.345, 18.555], [10.336, 10.163, 14.883]]}, "structure_after_r2SCAN": {"cell_angstrom": [10.5, 10.5, 30.0], "elements": "Si O O O O O Si O O O O O Si Si O Si O O O Si O O O Si O Si Si Si O O Si Si O Si Si Si O O O Si Si O Si O O Si O O O O O Si O Si O O O O Si O Si O Si O O O O O O O O O O O O O O O Hf Hf O O O O O Hf Hf Hf Hf O O O O O O O Hf O Hf Hf O Hf O Hf Hf O O O O O Hf O O O O O O Hf O O O Hf O O Hf Hf O Hf O O Hf O Hf Hf O Hf O O O O O O Hf Hf Th B O Th Th O O O Th Th O O O O Th O O O O O O O B", "tags": "11011111001111111000010010000111011000100000100000101010101000101110011111122212122121211121221121222221222111211212211212111112221221221112221111111111111111111111111", "positions_angstrom": [[9.717, 2.504, 11.771], [1.265, 3.949, 18.648], [5.498, 1.942, 8.051], [5.655, 7.837, 12.182], [8.253, 2.016, 12.306], [3.687, 7.767, 10.32], [2.539, 6.832, 9.665], [2.333, 2.291, 14.578], [8.62, 5.064, 6.952], [3.021, 6.167, 8.258], [2.962, 1.209, 12.42], [6.958, 4.212, 11.738], [5.006, 8.529, 10.87], [6.841, 2.824, 12.607], [3.234, 6.288, 12.918], [9.708, 5.826, 13.492], [2.925, 7.274, 15.387], [2.45, 4.68, 6.049], [6.457, 4.384, 8.28], [3.416, 8.642, 6.513], [3.221, 0.674, 7.691], [8.103, 5.696, 9.649], [1.993, 8.897, 7.309], [6.089, 3.212, 7.229], [3.078, 2.295, 17.104], [8.752, 9.887, 7.574], [2.376, 6.126, 6.743], [6.188, 8.374, 8.064], [5.011, 3.895, 6.226], [3.857, 1.706, 10.143], [2.095, 5.372, 12.222], [4.306, 1.077, 11.545], [9.232, 0.253, 6.274], [8.26, 5.061, 11.151], [10.247, 0.739, 17.29], [0.744, 7.982, 7.835], [3.233, 3.182, 8.044], [9.786, 8.64, 7.746], [1.153, 7.643, 9.37], [7.53, 5.58, 8.068], [8.826, 3.444, 6.853], [0.48, 1.343, 7.892], [0.002, 1.269, 6.332], [3.533, 9.895, 5.482], [2.163, 5.632, 10.649], [3.462, 3.5, 6.445], [7.404, 2.807, 6.382], [4.726, 8.61, 7.446], [8.807, 0.345, 8.893], [3.287, 2.171, 5.538], [0.71, 5.845, 12.876], [3.953, 1.818, 8.593], [0.406, 2.2, 12.828], [2.821, 0.724, 6.085], [2.416, 3.81, 12.405], [9.991, 2.781, 5.925], [5.606, 1.871, 12.093], [9.069, 2.975, 8.395], [3.822, 6.297, 14.409], [6.768, 6.92, 7.646], [9.789, 1.638, 8.952], [0.836, 6.633, 6.905], [2.011, 2.387, 13.032], [7.237, 9.408, 7.4], [4.64, 10.026, 11.336], [10.263, 1.722, 10.464], [9.528, 4.028, 11.232], [3.229, 7.18, 5.832], [1.272, 0.677, 5.571], [8.641, 6.177, 12.298], [6.624, 2.856, 14.229], [6.097, 8.539, 9.67], [9.032, 5.924, 20.757], [4.681, 6.139, 17.172], [6.542, 4.247, 18.791], [10.151, 5.911, 24.39], [2.094, 5.917, 24.429], [7.662, 4.169, 22.621], [2.576, 2.439, 19.062], [0.946, 0.662, 24.01], [9.026, 2.51, 20.734], [10.188, 4.161, 22.432], [2.095, 9.41, 24.429], [3.859, 5.948, 20.616], [4.896, 5.923, 24.371], [10.221, 0.681, 20.377], [3.526, 9.416, 22.894], [7.75, 5.92, 19.064], [10.486, 4.127, 20.306], [9.732, 6.793, 14.81], [4.897, 2.422, 24.372], [1.017, 9.522, 20.505], [10.188, 7.663, 22.433], [4.937, 7.668, 22.412], [1.054, 2.294, 20.542], [6.797, 9.672, 17.02], [8.779, 5.919, 22.917], [9.45, 2.157, 17.222], [8.778, 2.419, 22.917], [0.946, 7.664, 24.011], [7.664, 7.671, 22.621], [6.187, 0.671, 24.004], [4.896, 9.42, 24.368], [2.453, 9.477, 19.079], [0.948, 4.162, 24.012], [2.408, 0.663, 22.611], [4.936, 4.166, 22.416], [3.807, 2.484, 20.794], [9.629, 9.722, 17.254], [6.355, 5.964, 20.58], [6.188, 4.17, 24.004], [0.901, 5.871, 16.788], [6.291, 9.588, 20.021], [7.336, 5.921, 24.434], [8.595, 0.648, 19.064], [2.41, 4.166, 22.614], [10.151, 9.419, 24.389], [7.93, 9.212, 18.656], [2.621, 9.532, 16.919], [2.098, 2.412, 24.429], [3.785, 9.357, 20.816], [6.188, 7.67, 24.001], [9.102, 7.496, 18.677], [6.292, 2.194, 20.115], [5.214, 7.686, 20.276], [2.845, 0.897, 15.871], [9.103, 0.451, 14.683], [3.527, 2.415, 22.897], [7.338, 2.422, 24.439], [7.66, 0.672, 22.622], [5.182, 4.191, 20.322], [7.336, 9.422, 24.435], [3.526, 5.918, 22.897], [5.084, 0.634, 20.388], [2.408, 7.666, 22.61], [8.778, 9.421, 22.915], [9.013, 9.281, 20.704], [1.041, 5.923, 20.324], [3.949, 4.0, 18.739], [4.935, 0.669, 22.416], [10.156, 2.413, 24.385], [10.186, 0.659, 22.43], [10.42, 7.658, 20.265], [7.836, 2.537, 18.771], [5.597, 4.222, 16.509], [5.831, 8.124, 13.507], [4.667, 10.665, 15.533], [0.733, 8.022, 16.025], [4.882, 8.4, 16.603], [5.247, 7.195, 14.429], [9.43, 4.365, 14.166], [6.432, 9.17, 14.079], [6.934, 0.656, 15.199], [2.557, 5.888, 18.497], [7.713, 5.288, 16.791], [3.884, 8.022, 18.727], [9.109, 4.259, 18.763], [3.68, 0.625, 18.966], [9.738, 4.462, 16.34], [0.575, 9.537, 14.352], [4.162, 4.818, 14.899], [0.634, 0.769, 15.889], [6.541, 7.564, 18.611], [1.237, 7.883, 18.56], [6.744, 2.214, 17.059], [0.898, 0.753, 18.496], [10.382, 10.592, 14.813]]}, "run_times": ["melt and quench of 2 cells with the learned potential PET-MAD, 64 runs (167 atoms): 2,367 to 5,486 s each on 4 vCPUs (AMD EPYC, Intel Xeon).", "r²SCAN relaxation, 128 runs (167 atoms): 151 to 1,305 s each on 16 vCPUs (AMD EPYC, Intel Xeon).", "HSE06 single point, 4 runs (167 atoms): 779 to 1,494 s each on 16 vCPUs (AMD EPYC, Intel Xeon)."]}